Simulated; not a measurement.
{"formula": "La4CoAu2", "space_group": "C2/m", "property": "Mössbauer parameters", "of": {"nucleus": "197Au"}, "method": {"name": "r²SCAN", "program": "dft", "known_error": "Those of linear gold(I) were 11 to 38% too small, and those of square-planar gold(III) up to 1.9 mm/s off, most of all where the measured one is near zero."}, "notes": ["Spin–orbit coupling is left out, which can move the gradients at and beside Au. In our tests it moved some heavy elements' by next to nothing, and Bi's in Bi₂Se₃ by over half.", "The line was fitted to shifts from −1.47 to +2.45 mm/s, so one outside that range may be further off.", "The remaining notes are on the crystal's structure and ground state.", "r²SCAN puts the magnetic metals Cr, Fe and Co too low in energy beside many of their compounds, so one that has been made can seem unstable, most of all where that element is among its competing phases."], "values": {"sites": {"Au": {"isomer_shift_mm_per_s": null, "quadrupole_splitting_mm_per_s": 1.33, "Vzz_1e21_V_per_m2": 12.1, "asymmetry": 0.48, "Vzz_axis": "along b"}}}, "structure": {"cell": {"a": 13.544, "b": 4.019, "c": 8.964, "beta": 124.05}, "sites": [["La", "4i", 0.0713, 0, 0.3675], ["La", "4i", 0.3427, 0, 0.9267], ["Co", "2a", 0, 0, 0], ["Au", "4i", 0.3738, 0, 0.3189]], "relaxed_in": "r²SCAN", "starting_structure": "a calculated one from the Alexandria database"}, "ground_state": {"method": "r²SCAN", "program": "dft", "energy_above_hull_meV_per_atom": 61, "magnetic_order": "none"}, "notes_on_the_results": {"notes": ["The parameters are for atoms at rest. Velocities are for the γ ray of 77.3 keV. The splitting has the sign of eQVzz, for the ground level's tabulated quadrupole moment Q of +547 mb (Stone, IAEA, INDC(NDS)-0833, 2021).", "At Au the isomer shift comes out as +7.44 mm/s.", "By Löwdin's projections in the DFT code, Au's d orbitals hold 9.59 electrons, and dxy + dx²−y² − (dxz + dyz)/2 − dz² is 0.00, with z along the axis of Vzz. These counts move charge from anions to cations, so they compare only between sites with like neighbours, and to about 0.03 electron. A positive imbalance makes Vzz more positive, but uneven p orbitals, which aren't counted, often outweigh it.", "The isomer shift is against a source in Pt, from the density at the nucleus by a straight line that is fitted to the measured shifts of 12 sites. It misses those by nearly a fifth of their range, so the shift isn't given as a value."]}, "run_times": {"this_property": ["r²SCAN single point with electric field gradients (7 atoms, 1,944 k-points): 95 s on 16 vCPUs (Intel Xeon).", "r²SCAN single point with electric field gradients on a coarser k-mesh as a check (7 atoms, 1,029 k-points): 2.1 min on 4 vCPUs (Intel Xeon).", "r²SCAN single point (7 atoms, 450 k-points): 17 s on 16 vCPUs (AMD EPYC).", "Together these used 38 vCPU-minutes."]}}